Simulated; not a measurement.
{"formula": "Li2O", "space_group": "Pnma", "property": "Bader charges", "method": {"name": "r²SCAN, with Bader's analysis of the density", "program": "our DFT code", "known_error": "In our tests on over 100 crystals, our DFT code's and VASP's mean charges of an element differed by 0.01 e in the median, and by about 0.3 e at most, in perchlorates, where our DFT code's match a calculation with all the electrons."}, "notes": ["A Bader charge is not an oxidation state: in a salt it's usually smaller, and in an alloy it also counts how the atoms share the space.", "Our own script averages the atoms' charges, and gives any maximum of the density on a bond between two like atoms of a non-metal or metalloid to those atoms.", "The remaining notes are on the crystal's structure and ground state.", "The gap in r²SCAN is typically 20 to 30% too narrow, by our tests."], "values": {"mean_charges_e": {"Li": 0.87, "O": -1.74}, "mean_basin_volumes_Å3": {"Li": 2.9, "O": 17.0}}, "structure": {"cell": {"a": 5.054, "b": 3.09, "c": 5.814}, "sites": [["Li", "4c", 0.0108, 0.25, 0.1589], ["Li", "4c", 0.141, 0.25, 0.58], ["O", "4c", 0.254, 0.25, 0.9006]], "relaxed_in": "r²SCAN", "starting_structure": "a calculated one from the Materials Cloud three-dimensional crystals database, as copied in the data set Massive Atomic Diversity"}, "ground_state": {"method": "r²SCAN", "program": "our DFT code", "energy_above_hull_meV_per_atom": 89, "magnetic_order": "none"}, "notes_on_the_results": {"notes": ["The remaining notes are on the crystal's structure and ground state.", "The crystal lies 89 meV per atom above another structure of this formula, a measured one (COD 4121514) in space group Fm-3m."]}, "run_times": {"this_property": ["Our DFT code, r²SCAN single point with Bader charges (12 atoms, 420 k-points): 4 s on 4 vCPUs (AMD EPYC)."]}}